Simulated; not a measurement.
{"formula": "Y2GeRuO8", "space_group": "C2", "property": "infrared spectrum", "method": {"name": "r²SCAN, from the harmonic vibrations at Γ and the Born charges, with those charges from Berry phases, and with the electronic permittivity in HSE06", "program": "dft", "known_error": "In our tests of r²SCAN on 200 measured infrared and Raman lines of 41 crystals, half of the frequencies were within 1.6% and nine in ten within 7%, soft ones worst, but no intensity was compared with a measurement; none of those tests was on a magnet."}, "notes": ["In our tests HSE06's electronic permittivity was 5% below the measured one in MnO, and 7 to 25% below PBEsol+U's in four oxides.", "By symmetry, the optical modes are 15A + 18B, seen in both Raman and infrared spectra.", "Only a few kinds of bond are examined in naming a mode's motion, so it may also stretch others.", "The lines are at their harmonic, transverse frequencies. Stability away from Γ wasn't calculated. Intensities are areas, averaged over directions and for a mole of the formula as it's written. A relative one has the largest as 100. Brackets give the direction of the field that is absorbed. Only the main shares of the kinetic energy are given.", "The remaining notes are on the crystal's structure and ground state.", "r²SCAN can choose the wrong magnetic order, or give one to a crystal that really has none."], "caution": "Some of these results are doubtful; see the notes after them.", "values": {"infrared_active_lines": 33, "strongest_line_cm-1": 641, "its_intensity_km_per_mol": 1635, "total_intensity_km_per_mol": 11611, "highest_polar_longitudinal_frequency_cm-1": 824, "lines": [{"frequency_cm-1": 77, "symmetry": "B (⊥ b)", "relative_intensity": 66, "raman_active": true, "kinetic_energy": "O 41%, Y 30%, Ru 22%"}, {"frequency_cm-1": 145, "symmetry": "B (⊥ b)", "relative_intensity": 6, "raman_active": true, "kinetic_energy": "Y 87%"}, {"frequency_cm-1": 154, "symmetry": "A (∥ b)", "relative_intensity": 2, "raman_active": true, "kinetic_energy": "Y 42%, Ru 34%, O 15%"}, {"frequency_cm-1": 168, "symmetry": "B (⊥ b)", "relative_intensity": 18, "raman_active": true, "kinetic_energy": "O 44%, Y 25%, Ge 17%"}, {"frequency_cm-1": 177, "symmetry": "B (⊥ b)", "relative_intensity": 13, "raman_active": true, "kinetic_energy": "O 71%, Y 23%"}, {"frequency_cm-1": 189, "symmetry": "A (∥ b)", "relative_intensity": 9, "raman_active": true, "kinetic_energy": "Y 56%, Ge 28%"}, {"frequency_cm-1": 197, "symmetry": "B (⊥ b)", "relative_intensity": 28, "raman_active": true, "kinetic_energy": "Y 62%, O 25%"}, {"frequency_cm-1": 217, "symmetry": "B (⊥ b)", "relative_intensity": 1, "raman_active": true, "kinetic_energy": "O 37%, Ge 30%, Ru 27%"}, {"frequency_cm-1": 235, "symmetry": "B (⊥ b)", "relative_intensity": 6, "raman_active": true, "kinetic_energy": "Y 36%, O 29%, Ru 27%"}, {"frequency_cm-1": 236, "symmetry": "A (∥ b)", "relative_intensity": 0, "raman_active": true, "kinetic_energy": "Y 51%, Ge 21%, O 17%"}, {"frequency_cm-1": 250, "symmetry": "A (∥ b)", "relative_intensity": 4, "raman_active": true, "kinetic_energy": "O 93%"}, {"frequency_cm-1": 260, "symmetry": "B (⊥ b)", "relative_intensity": 4, "raman_active": true, "kinetic_energy": "Y 36%, O 30%, Ge 28%"}, {"frequency_cm-1": 279, "symmetry": "A (∥ b)", "relative_intensity": 36, "raman_active": true, "kinetic_energy": "O 91%"}, {"frequency_cm-1": 298, "symmetry": "A (∥ b)", "relative_intensity": 0, "raman_active": true, "kinetic_energy": "O 96%"}, {"frequency_cm-1": 316, "symmetry": "B (⊥ b)", "relative_intensity": 11, "raman_active": true, "kinetic_energy": "O 83%"}, {"frequency_cm-1": 346, "symmetry": "B (⊥ b)", "relative_intensity": 24, "raman_active": true, "kinetic_energy": "O 88%"}, {"frequency_cm-1": 350, "symmetry": "B (⊥ b)", "relative_intensity": 14, "raman_active": true, "kinetic_energy": "O 83%"}, {"frequency_cm-1": 354, "symmetry": "A (∥ b)", "relative_intensity": 6, "raman_active": true, "kinetic_energy": "O 95%"}, {"frequency_cm-1": 362, "symmetry": "A (∥ b)", "relative_intensity": 0, "raman_active": true, "kinetic_energy": "O 96%"}, {"frequency_cm-1": 366, "symmetry": "B (⊥ b)", "relative_intensity": 51, "raman_active": true, "kinetic_energy": "O 80%, Ge 18%"}, {"frequency_cm-1": 407, "symmetry": "B (⊥ b)", "relative_intensity": 8, "raman_active": true, "kinetic_energy": "O 90%"}, {"frequency_cm-1": 431, "symmetry": "B (⊥ b)", "relative_intensity": 3, "raman_active": true, "kinetic_energy": "O 97%"}, {"frequency_cm-1": 453, "symmetry": "A (∥ b)", "relative_intensity": 30, "raman_active": true, "kinetic_energy": "O 93%"}, {"frequency_cm-1": 462, "symmetry": "A (∥ b)", "relative_intensity": 24, "raman_active": true, "kinetic_energy": "O 93%"}, {"frequency_cm-1": 527, "symmetry": "A (∥ b)", "relative_intensity": 0, "raman_active": true, "kinetic_energy": "O 100%"}, {"frequency_cm-1": 641, "symmetry": "B (⊥ b)", "relative_intensity": 100, "raman_active": true, "kinetic_energy": "O 91%", "motion": "stretches Ru–O"}, {"frequency_cm-1": 649, "symmetry": "B (⊥ b)", "relative_intensity": 93, "raman_active": true, "kinetic_energy": "O 81%", "motion": "stretches Ge–O"}, {"frequency_cm-1": 659, "symmetry": "A (∥ b)", "relative_intensity": 42, "raman_active": true, "kinetic_energy": "O 91%", "motion": "stretches Ge–O"}, {"frequency_cm-1": 703, "symmetry": "B (⊥ b)", "relative_intensity": 46, "raman_active": true, "kinetic_energy": "O 85%", "motion": "stretches Ru–O"}, {"frequency_cm-1": 733, "symmetry": "A (∥ b)", "relative_intensity": 32, "raman_active": true, "kinetic_energy": "O 88%", "motion": "stretches Ru–O"}, {"frequency_cm-1": 740, "symmetry": "B (⊥ b)", "relative_intensity": 29, "raman_active": true, "kinetic_energy": "O 84%, Ge 15%", "motion": "stretches Ge–O"}, {"frequency_cm-1": 762, "symmetry": "A (∥ b)", "relative_intensity": 3, "raman_active": true, "kinetic_energy": "O 98%", "motion": "stretches Ge–O"}, {"frequency_cm-1": 796, "symmetry": "A (∥ b)", "relative_intensity": 0, "raman_active": true, "kinetic_energy": "O 97%", "motion": "stretches Ru–O"}]}, "structure": {"cell": {"a": 6.92, "b": 11.075, "c": 4.92, "beta": 131.24}, "sites": [["Y", "2a", 0, 0, 0], ["Y", "2b", 0, 0.2653, 0.5], ["Ge", "2a", 0, 0.5118, 0], ["Ru", "2b", 0, 0.724, 0.5], ["O", "4c", 0.1434, 0.8337, 0.4064], ["O", "4c", 0.1571, 0.4247, 0.9], ["O", "4c", 0.2183, 0.5976, 0.4112], ["O", "4c", 0.2259, 0.1712, 0.0533]], "relaxed_in": "r²SCAN", "starting_structure": "a guess, made by putting other elements into another crystal's structure, and relaxing or resizing it with learned potentials"}, "ground_state": {"method": "r²SCAN", "program": "dft", "energy_above_hull_meV_per_atom": 18, "magnetic_order": "antiferromagnetic"}, "notes_on_the_results": {"notes": ["Those differ slightly, which adds to the error of any difference between the runs, and can by itself fail a check.", "The second strongest line, at 649 cm⁻¹, is 93% as strong as the strongest, so a small error could make them change places.", "The Born charges, as means over directions and each element's atoms, are 4.36 for Y, 3.67 for Ge, 5.40 for Ru and −2.22 for O. A line's dipole needn't follow from the mean Born charges, since their principal values run from 3.21 to 5.00 for Y, from 2.77 to 4.15 for Ge, from 3.98 to 7.09 for Ru and from −4.43 to −0.89 for O.", "In this method a strain lowers the structure's energy, so it is mechanically unstable, and these values are for it undistorted.", "The remaining notes are on the crystal's structure and ground state.", "Without a U, the gap in r²SCAN of a compound with moments on an open d shell can be several times too narrow.", "The ground state leaves out spin–orbit coupling, which is strong on Ru, and can change or remove the moments, and with them the order and any gap."]}, "run_times": {"this_property": ["r²SCAN finite-difference Γ-point phonons with their ground state (24 atoms, 144 k-points, spin-polarised): 53 min on 16 vCPUs (Intel Xeon).", "r²SCAN single point with Berry-phase polarisation, 37 runs (24 atoms, 180 k-points, spin-polarised): 31 s to 3.8 min each on 16 vCPUs, summing to 41 min.", "HSE06 single point (24 atoms, 32 k-points, spin-polarised): 1.8 min on 16 vCPUs (Intel Xeon).", "HSE06 DFPT permittivity and Born charges with their ground state (24 atoms, 32 k-points, further k-points of its own for the field's response, spin-polarised): 6.9 min on 32 vCPUs (AMD EPYC).", "r²SCAN finite-difference Γ-point phonons with their ground state (24 atoms, 540 k-points, spin-polarised): 4.0 h on 16 vCPUs (Intel Xeon).", "Together these used 93 vCPU-hours."]}}